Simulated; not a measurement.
{"formula": "BaB2O3(OH)2", "space_group": "P2/c", "property": "a calculation that gave no result", "of": {"calculation": "Bader's analysis"}, "method": {"name": "Bader's analysis, for the crystal as relaxed in r²SCAN", "program": "dft"}, "notes": ["The remaining notes are on the crystal's structure and ground state.", "The gap in r²SCAN is typically 20 to 30% too narrow, by our tests."], "structure": {"cell": {"a": 6.975, "b": 7.158, "c": 11.878, "beta": 91.01}, "sites": [["Ba", "2e", 0, 0.1262, 0.25], ["Ba", "4g", 0.318, 0.2753, 0.553], ["H", "4g", 0.1179, 0.3822, 0.0915], ["H", "4g", 0.3615, 0.0548, 0.8802], ["H", "4g", 0.3544, 0.1143, 0.1058], ["B", "2e", 0, 0.6388, 0.25], ["B", "2f", 0.5, 0.1891, 0.25], ["B", "4g", 0.1758, 0.2627, 0.9338], ["B", "4g", 0.3367, 0.4982, 0.3019], ["O", "2f", 0.5, 0.5928, 0.25], ["O", "4g", 0.0352, 0.2337, 0.8456], ["O", "4g", 0.0737, 0.2807, 0.0431], ["O", "4g", 0.1661, 0.4822, 0.7273], ["O", "4g", 0.2922, 0.084, 0.948], ["O", "4g", 0.3013, 0.42, 0.9151], ["O", "4g", 0.3829, 0.0564, 0.178], ["O", "4g", 0.3784, 0.2985, 0.3222]], "relaxed_in": "r²SCAN", "starting_structure": "a measured one from the Crystallography Open Database"}, "ground_state": {"method": "r²SCAN", "program": "dft", "energy_above_hull_meV_per_atom": 0, "magnetic_order": "none"}, "notes_on_the_results": {"notes": ["The DFT code has no result, since this run didn't finish."]}, "run_times": {"this_calculation": ["r²SCAN single point with Bader charges, stopped by an error, 3 runs (60 atoms, 64 k-points): 4.0 to 5.3 min each on 16 vCPUs (AMD EPYC), summing to 14 min."]}}